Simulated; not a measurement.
{"formula": "InGa3Te4", "space_group": "P6_3mc", "property": "band gap under pressure", "method": {"name": "r²SCAN+rVV10, from cells of slightly less and more volume with the shape and atoms relaxed, at 0 K", "program": "dft", "known_error": "In our tests of r²SCAN on nine mostly stiff crystals without moments, the gap's dE/d ln V was on average 1.0 eV from the measured one and its dE/dP 7 meV per GPa, though a soft crystal's error per GPa can be many times that."}, "notes": ["Its molecules, chains or layers are only weakly bound to one another, so the modulus, and any slope per GPa, is rough.", "The slopes leave out spin–orbit coupling, which can change them.", "The remaining notes are on the crystal's structure and ground state.", "Without spin–orbit coupling, a narrow gap in r²SCAN+rVV10 of a compound of Sb, Te, Hg or Tl can be too wide as well as too narrow."], "caution": "Some of these results are doubtful; see the notes after them.", "structure": {"cell": {"a": 4.126, "c": 34.369}, "sites": [["In", "2a", 0, 0, 0], ["Ga", "2a", 0, 0, 0.0758], ["Ga", "2b", "1/3", "2/3", 0.2489], ["Ga", "2b", "1/3", "2/3", 0.3196], ["Te", "2a", 0, 0, 0.2131], ["Te", "2a", 0, 0, 0.3555], ["Te", "2b", "1/3", "2/3", 0.457], ["Te", "2b", "1/3", "2/3", 0.6119]], "relaxed_in": "r²SCAN+rVV10", "starting_structure": "a calculated one, made by putting other elements into a structure from the Materials Project or the Crystallography Open Database and relaxing it with the learned potential PET-OMat"}, "values": {"gap_slope_with_pressure_meV_per_GPa": -215, "gap_slope_with_log_volume_eV": 4.79, "least_direct_gap_slope_with_log_volume_eV": 0.92, "hydrostatic_bulk_modulus_GPa": 22.3}, "ground_state": {"method": "r²SCAN+rVV10", "program": "dft", "energy_above_hull_meV_per_atom": 17, "band_gap_eV": 0.54, "band_gap_with_spin_orbit_eV": 0.44, "magnetic_order": "none"}, "notes_on_the_results": {"notes": ["With 2% less and more volume (steps of 0.02 in ln V), and the shape and atoms relaxed, the pressure changes by +0.50 and −0.39 GPa, which is a bulk modulus of 22.3 GPa. Each 1% of volume changes a by 0.17% and c by 0.65%.", "The r²SCAN+rVV10 gap changes by −96 meV when squeezed and by +95 meV when stretched, so dE/d ln V is 4.79 eV and dE/dP is −215.1 meV per GPa.", "The least direct gap changes by −18 meV when squeezed and by +19 meV when stretched, so its dE/d ln V is 0.92 eV and its dE/dP is −41.5 meV per GPa.", "A slope of under 1 eV in the volume is within the method's error, so even its sign is unsure."]}, "run_times": {"this_property": ["r²SCAN+rVV10 relaxation in a fixed cell, 7 runs (16 atoms, 162 k-points): from 27 s (3 steps) to 37 s (4 steps) on 16 vCPUs (AMD EPYC), summing to 3.6 min.", "r²SCAN+rVV10 single point with band energies, 3 runs (16 atoms, 64 k-points, bands at 21 k-points): 12 to 13 s each on 16 vCPUs (AMD EPYC), summing to 37 s.", "Together these used 67 vCPU-minutes."]}}